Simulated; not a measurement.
{"formula": "CaBiO3", "space_group": "R3", "property": "Seebeck coefficient against doping and temperature", "of": {"carriers": "holes"}, "method": {"name": "Boltzmann equation at a constant relaxation time, on r²SCAN's bands with spin–orbit coupling", "program": "The DFT code and BoltzTraP2 26.3.1", "known_error": "In our only tests with gaps over 1 eV in r²SCAN, on three oxides and TiCoSb, whose gaps reach 2.2 eV, it fell short of all 14 measured coefficients, typically by a third."}, "notes": ["BoltzTraP2 interpolated the bands from 94 k-points that symmetry leaves distinct, and misses further points near the edges by about 1 meV.", "Each mass is that of one parabolic band with as many holes and the same conductivity or Seebeck coefficient.", "The values without an axis are for grains of all orientations side by side.", "While one sign of carrier conducts, the coefficient depends on how the relaxation time changes with energy, and not on its length. The second set of values has scattering in proportion to the density of states, which in doped crystals missed measurements by more, nearly always falling short, and sometimes had the wrong sign.", "Doping only moves the Fermi level in the static crystal's bands, which is crude at 10²¹ per cm³. Phonon drag and polarons are left out, and whether the crystal can be so doped or so heated isn't calculated.", "The remaining notes are on the crystal's structure and ground state.", "The gap in r²SCAN is typically 20 to 30% too narrow, by our tests."], "caution": "Some of these results are doubtful; see the notes after them.", "structure": {"cell": {"a": 5.853, "c": 15.031}, "sites": [["Ca", "3a", 0, 0, 0], ["Ca", "3a", 0, 0, 0.2766], ["Bi", "3a", 0, 0, 0.4905], ["Bi", "3a", 0, 0, 0.78], ["O", "9b", 0.0572, 0.7138, 0.5566], ["O", "9b", 0.0695, 0.3779, 0.0656]], "relaxed_in": "r²SCAN", "starting_structure": "a calculated one from the Open Quantum Materials Database"}, "values": {"net_doping_per_cm3": [1e+18, 1e+19, 1e+20, 1e+21], "seebeck_coefficient_microvolt_per_K": {"300 K": [749, 551, 354, 166], "600 K": [811, 612, 414, 216], "900 K": [830, 632, 433, 233]}, "seebeck_coefficient_with_scattering_by_density_of_states_microvolt_per_K": {"300 K": [700, 502, 306, 132], "600 K": [864, 666, 469, 287], "900 K": [921, 722, 524, 330]}, "seebeck_coefficient_by_axis_microvolt_per_K": {"a": {"300 K": [780, 582, 384, 191], "600 K": [829, 631, 432, 233], "900 K": [844, 646, 447, 246]}, "c": {"300 K": [727, 529, 332, 144], "600 K": [792, 593, 395, 197], "900 K": [814, 616, 417, 217]}}, "conductivity_over_relaxation_time_1e18_per_ohm_m_s": {"300 K": [0.0043, 0.043, 0.42, 3.8], "600 K": [0.0027, 0.027, 0.27, 2.5], "900 K": [0.002, 0.02, 0.2, 1.9]}, "conductivity_over_relaxation_time_by_axis_1e18_per_ohm_m_s": {"a": {"300 K": [0.0027, 0.027, 0.27, 2.6], "600 K": [0.002, 0.02, 0.2, 1.9], "900 K": [0.0016, 0.016, 0.16, 1.6]}, "c": {"300 K": [0.0075, 0.075, 0.73, 6.0], "600 K": [0.004, 0.04, 0.39, 3.5], "900 K": [0.0027, 0.027, 0.27, 2.5]}}, "fermi_level_below_the_valence_band_top_eV": {"300 K": [-0.17, -0.11, -0.05, 0.02], "600 K": [-0.39, -0.28, -0.16, -0.03], "900 K": [-0.63, -0.46, -0.28, -0.09]}, "conductivity_mass_in_electron_masses": {"300 K": [6.6, 6.6, 6.7, 7.5], "600 K": [11, 11, 11, 11], "900 K": [14, 14, 14, 15]}, "seebeck_mass_in_electron_masses": {"300 K": [7.3, 7.3, 7.2, 7.1], "600 K": [5.8, 5.8, 5.8, 5.5], "900 K": [4.5, 4.5, 4.5, 4.2]}, "highest_power_factor_over_relaxation_time_1e10_W_per_m_K2_s": {"300 K": 10, "600 K": 11, "900 K": 10}, "doping_at_that_power_factor_per_cm3": {"300 K": 9e+20, "600 K": 1e+21, "900 K": 1e+21}, "seebeck_coefficient_at_that_power_factor_microvolt_per_K": {"300 K": 174, "600 K": 216, "900 K": 233}, "gap_of_these_bands_eV": 2.01}, "ground_state": {"method": "r²SCAN", "program": "dft", "energy_above_hull_meV_per_atom": 12, "magnetic_order": "none"}, "notes_on_the_results": {"notes": ["The holes are so heavy that they may hop rather than move in bands, which the calculation assumes.", "The bands have a gap of 2.01 eV, against a gap of 2.02 eV without spin–orbit coupling.", "Within 0.3 eV of their top, the valence bands have maxima at the zone-boundary point k = (0, 0, 1.5) (one valley). Here k is in the reciprocal axes of the conventional cell. Valleys with a barrier of under 15 meV between them count as one.", "The highest power factor is sought among the dopings of 10¹⁷ to 10²¹ per cm³ that give the coefficient the carriers' own sign, and leave the Fermi level within 0.5 eV of the gap. At 600 and 900 K it is still rising at one of those limits.", "The remaining notes are on the crystal's structure and ground state.", "Another structure of this formula, one from OQMD in space group R3 too but with its atoms arranged differently, lies 12 meV per atom below the crystal."]}, "run_times": {"this_property": ["r²SCAN+SOC single point with band energies, 2 runs (10 atoms, 4×4×4 k-mesh): 14 s (bands at 56 k-points) and 17 s (bands at 78 k-points) on 16 vCPUs (AMD EPYC).", "BoltzTraP2, band interpolation and Boltzmann transport (10 atoms, 6 bands, 94 irreducible k-points): 5 s on 4 vCPUs (AMD EPYC).", "BoltzTraP2, band interpolation and search for valleys (10 atoms, 6 bands, 94 irreducible k-points): 3 s on 4 vCPUs (AMD EPYC).", "Together these used 8.8 vCPU-minutes."]}}